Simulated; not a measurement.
{"formula": "MgZr2In5", "space_group": "Pbam", "property": "relaxed structure and formation energy", "method": {"name": "r²SCAN", "program": "dft", "known_error": "On alloys and other crystals with few anions or none in our tests, it missed measured formation enthalpies by 0.05 eV per atom and volumes by 1.5% on average. Its competing phases and elements may have used any of our builds. Put on one zero, their energies agreed within 0.13 meV per atom in nine of ten, but about one magnetic run in fifty ended in another state."}, "notes": ["A learned potential took the relaxation's first steps, and DFT finished it. No distortion of lower symmetry was looked for, except any that an order of spins or orbitals brings, so the crystal may be unstable against one.", "The hull is built from a list of measured and predicted phases of these elements, in the same method. Most of those were relaxed by a learned potential and then loosely by DFT, which in a few left the potential's cell as it was.", "In our tests the cohesive energies of 22 transition metals missed by 0.4 eV per atom on average, and a compound carries its elements' errors in proportion.", "The states at the Fermi level are averaged over about 0.1 eV.", "A label such as In1 counts that element's sites, in the structure's order.", "The formation energy is relative to hcp Mg, ω-Zr (lower in r²SCAN than its usual form) and tetragonal In.", "Our list of phases has no other structure of this formula, so none was compared."], "structure": {"cell": {"a": 6.266, "b": 12.534, "c": 4.447}, "sites": [["Mg", "2a", 0, 0, 0], ["Zr", "4h", 0.2345, 0.3699, 0.5], ["In", "2c", 0, 0.5, 0], ["In", "4g", 0.0093, 0.7543, 0], ["In", "4h", 0.235, 0.1186, 0.5]], "relaxed_in": "r²SCAN", "before_relaxation": {"source": "a calculated one from the Alexandria database", "space_group": "Pbam", "cell": {"a": 6.291, "b": 12.613, "c": 4.488}, "sites": [["Mg", "2a", 0, 0, 0], ["Zr", "4h", 0.2332, 0.3702, 0.5], ["In", "2c", 0, 0.5, 0], ["In", "4g", 0.0116, 0.7542, 0], ["In", "4h", 0.2331, 0.1183, 0.5]]}}, "values": {"formation_energy_eV_per_atom": -0.344, "energy_above_hull_meV_per_atom": 10, "cohesive_energy_eV_per_atom": 3.48, "band_gap_eV": 0.0, "states_at_fermi_level_per_eV_per_atom": 0.34, "unenhanced_sommerfeld_coefficient_mJ_per_K2_per_mol_of_atoms": 0.8, "density_g_per_cm3": 7.42, "volume_Å3_per_atom": 21.83, "magnetic_order": "none", "dimensions_of_bonding": 3, "is_polar": false, "nearest_neighbours_Å": {"Mg–In": 3.05, "Zr–In": 3.1}, "neighbours": {"Mg": "8 In (4 at 3.05, 2 at 3.08 and 2 at 3.13 Å) and 4 Zr at 3.22 Å [cuboctahedron]", "Zr": "10 In at 3.10 to 3.15 Å and 2 Mg at 3.22 Å [cuboctahedron]", "In1": "4 Zr at 3.12 Å, 2 Mg at 3.13 Å and 6 In (4 at 3.15 and 2 at 3.19 Å) [cuboctahedron]", "In2": "1 Mg at 3.08 Å, 4 Zr (2 at 3.10 and 2 at 3.11 Å) and 7 In (4 at 3.14, 1 at 3.19 and 2 at 3.23 Å) [cuboctahedron]", "In3": "2 Mg at 3.05 Å, 4 Zr at 3.12 to 3.15 Å and 6 In (2 at 3.14, 2 at 3.15 and 2 at 3.23 Å) [cuboctahedron]"}, "lowest_mixture_of_other_formulas": [{"formula": "ZrIn3", "space_group": "I4/mmm", "share_of_atoms": 0.5, "formation_energy_eV_per_atom": -0.335, "structure_is_from": "the Materials Project"}, {"formula": "MgZrIn2", "space_group": "P4/mmm", "share_of_atoms": 0.5, "formation_energy_eV_per_atom": -0.374, "structure_is_from": "Alexandria"}], "energy_above_that_mixture_meV_per_atom": 10}, "notes_on_the_results": {"notes": ["The relaxed crystal is itself among the listed phases, one from Alexandria.", "No lower state came from starting with parallel or opposed spins."]}, "run_times": {"relaxation_and_ground_state": ["The learned potential PET-MAD, first guess at the structure, which DFT may not use (16 atoms): 13 s on 4 vCPUs (AMD EPYC).", "r²SCAN single point, 2 runs (16 atoms): 13 s (96 k-points, light settings) and 26 s (30 k-points, spin-polarised) on 4 vCPUs (AMD EPYC).", "r²SCAN single point, 8 runs: from 9 s (16 atoms, 96 k-points, spin-polarised, light settings) to 23 s (32 atoms, 48 k-points, spin-polarised, light settings) on 16 vCPUs (AMD EPYC), summing to 1.9 min.", "r²SCAN relaxation, 2 runs (16 atoms, 4 steps): 14 s (126 k-points) and 19 s (252 k-points) on 16 vCPUs (AMD EPYC).", "r²SCAN single point with band energies (16 atoms, 140 k-points, bands at 133 k-points): 19 s on 16 vCPUs (AMD EPYC).", "Together these used 48 vCPU-minutes."]}}